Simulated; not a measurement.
{"formula": "BaPd3Zn9", "space_group": "C2/m", "property": "electric field gradients and quadrupole couplings", "method": {"name": "r²SCAN", "program": "our DFT code", "known_error": "In our tests on 74 crystals, 83 quadrupole couplings of various elements lay typically 10% from the measured ones, and within 25% four times in five, though small ones can be far off."}, "notes": ["The gradients are for atoms at rest. Vzz is the tensor's principal value of largest size. A coupling is the size of eQVzz/h, for the isotope's tabulated quadrupole moment Q (Stone, IAEA, INDC(NDS)-0833, 2021). A site's number counts its element's sites in the structure's order."], "caution": "Some of these results are doubtful; see the notes after them.", "values": {"sites": {"Ba": {"Vzz_1e21_V_per_m2": 8.96, "asymmetry": 0.02, "isotope": "137Ba", "quadrupole_coupling_size_MHz": 51.1, "highest_NQR_line_MHz": 25.6}, "Pd1": {"Vzz_1e21_V_per_m2": 2.4, "asymmetry": 0.02, "isotope": "105Pd", "quadrupole_coupling_size_MHz": 38.4, "highest_NQR_line_MHz": 11.5}, "Pd2": {"Vzz_1e21_V_per_m2": -8.89, "asymmetry": 0.74, "isotope": "105Pd", "quadrupole_coupling_size_MHz": 142, "highest_NQR_line_MHz": 39.2}, "Zn1": {"Vzz_1e21_V_per_m2": -3.83, "asymmetry": 0.74, "Vzz_axis": "towards a neighbouring Pd", "isotope": "67Zn", "quadrupole_coupling_size_MHz": 11.3, "highest_NQR_line_MHz": 3.12}, "Zn2": {"Vzz_1e21_V_per_m2": -5.54, "asymmetry": 0.48, "Vzz_axis": "at 37° to its shortest bond (to Zn)", "isotope": "67Zn", "quadrupole_coupling_size_MHz": 16.3, "highest_NQR_line_MHz": 4.71}, "Zn3": {"Vzz_1e21_V_per_m2": -3.35, "asymmetry": 0.81, "Vzz_axis": "at 31° to its shortest bond (to Zn)", "isotope": "67Zn", "quadrupole_coupling_size_MHz": 9.87, "highest_NQR_line_MHz": 2.69}}}, "structure": {"cell": {"a": 5.257, "b": 12.728, "c": 6.962, "beta": 110.62}, "sites": [["Ba", "2a", 0, 0, 0], ["Pd", "2c", 0, 0, 0.5], ["Pd", "4e", 0.25, 0.25, 0], ["Zn", "2d", 0, 0.5, 0.5], ["Zn", "8j", 0.1147, 0.3782, 0.2432], ["Zn", "8j", 0.1551, 0.1804, 0.352]], "relaxed_in": "r²SCAN", "starting_structure": "a calculated one from the Alexandria database"}, "ground_state": {"method": "r²SCAN", "program": "our DFT code", "energy_above_hull_meV_per_atom": 100, "magnetic_order": "none"}, "notes_on_the_results": {"notes": ["The gradient at Pd1 and Pd2 is what is left of large parts that cancel. In our repeats of gradients over 0.3 × 10²¹ V/m² that passed our other checks, our DFT code's and VASP's sizes differed by over a quarter at 3 of 36 sites of Pd and 12 of 55 of Pt.", "At Ba, Pd1 and Pd2, a coarser mesh of k-points may change the gradient by up to a quarter, or by 0.04 × 10²¹ V/m² where it is small.", "Where the asymmetry is near 1, Vzz's sign and axis say little."]}, "run_times": {"this_property": ["Our DFT code, r²SCAN single point with electric field gradients, 2 runs (13 atoms): 37 s (450 k-points) and 79 s (900 k-points) on 16 vCPUs (Intel Xeon)."]}}